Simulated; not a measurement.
{"series": "Capture at the (+1/0) level of S on an anion's site, in several hosts", "what_changes": "the host", "about": "These values are gathered from the members' own records, and the series may have further members that aren't given here. A pair of members is compared in the methods that have both. The methods disagree on it if two put it in opposite orders, each by more than any stated margin, and it's otherwise too close to tell if one is within that margin. Signs are counted likewise. A percentage is null where the mean size is within the margin. Agreement between methods doesn't show that they're right.", "quantities": [{"quantity": "the level above the valence band, in eV", "methods_and_checks": ["DFT, in supercells of 120 to 224 sites, with the screened hybrid HSE06, r²SCAN with 1/ε∞ of exact exchange (DD-r²SCAN), the middle-range hybrid HISS and plain r²SCAN. Each has its own band edges and its own curves, along the line between the two charges' minima. A small v is a vacancy. HSE06's levels passed their lab check, missing 55 measured ones, mostly in Si, Ge and GaN, by 0.13 eV on average (10% of the gap), while HISS's and r²SCAN's failed it. HSE06's differences within a host missed by 0.14 eV, nearly their own mean size, its only three in oxides were about 0.4 eV too shallow, and no gate oxide or silicon nitride was checked."], "members": [{"member": "S_O in bixbyite In₂O₃", "note": "+1 is never the stable charge.", "HSE06": 1.01, "HISS": 1.36, "r²SCAN": 0.44}, {"member": "S_O in rutile SnO₂", "note": "+1 is never the stable charge.", "DD-r²SCAN": 1.65, "HISS": 1.68}, {"member": "S_O in β-Ga₂O₃", "note": "It lies on site 1 of O's 3 kinds (3 Ga at a mean 1.91 Å in the crystal). +1 is never the stable charge.", "HSE06": 1.05, "DD-r²SCAN": 1.73, "HISS": 1.61}, {"member": "S_O in monoclinic ZrO₂", "note": "It lies on site 2 of O's 2 kinds (3 Zr at a mean 2.09 Å in the crystal). +1 is never the stable charge. Its own record has further notes. In S_O(+1), S has left its site.", "HSE06": 1.61, "DD-r²SCAN": 1.94, "HISS": 2.08, "r²SCAN": 0.93}, {"member": "S_O in quartz-type GeO₂", "note": "Its own record has further notes. The search for starts, in HSE06 or r²SCAN, met a state well under its own lowest S_O(+1), at this charge or another, in which the host had rearranged further or another defect had formed. That state wasn't taken as a start.", "HSE06": 1.57, "DD-r²SCAN": 2.74, "HISS": 2.21, "r²SCAN": 0.8}, {"member": "S_N in wurtzite AlN", "HSE06": 5.29, "DD-r²SCAN": 5.79, "HISS": 5.88, "r²SCAN": 4.66}, {"member": "S_O in Hf₀.₅Zr₀.₅O₂ in hafnia's polar orthorhombic form, with Hf and Zr in alternate (001) planes", "note": "It lies on site 2 of O's 4 kinds (2 Hf and 1 Zr at a mean 2.11 Å in the crystal). +1 is never the stable charge.", "HSE06": 1.52, "DD-r²SCAN": 1.88, "HISS": 2.03, "r²SCAN": 0.88}, {"member": "S_O in monoclinic HfO₂", "note": "It lies on site 2 of O's 2 kinds (3 Hf at a mean 2.08 Å in the crystal). +1 is never the stable charge. Its own record has further notes. In S_O(+1), S has left its site.", "HSE06": 1.55, "DD-r²SCAN": 1.95, "HISS": 2.01, "r²SCAN": 0.88}, {"member": "S_N in β-Si₃N₄", "note": "It lies on site 1 of N's 2 kinds (3 Si at a mean 1.73 Å in the crystal). 0 is never the stable charge. Its own record has further notes.", "HSE06": 4.17, "DD-r²SCAN": 4.71, "HISS": 4.78, "r²SCAN": 3.46}, {"member": "S_O in rock-salt MgO", "note": "Its own record has further notes.", "HSE06": 0.6, "DD-r²SCAN": 1.49}, {"member": "S_O in α-quartz SiO₂", "note": "Its own record has further notes.", "HSE06": 1.57, "DD-r²SCAN": 3.22, "r²SCAN": 0.79}, {"member": "S_O in α-Al₂O₃", "note": "+1 is never the stable charge.", "HSE06": 1.76, "DD-r²SCAN": 2.74, "HISS": 2.28}]}, {"quantity": "the mean of the two charges' relaxation energies, in eV", "methods_and_checks": ["DFT, in supercells of 120 to 224 sites, with the screened hybrid HSE06, r²SCAN with 1/ε∞ of exact exchange (DD-r²SCAN), the middle-range hybrid HISS and plain r²SCAN. Each has its own band edges and its own curves, along the line between the two charges' minima. A small v is a vacancy. These missed their lab check: 20 in HSE06, mostly in GaN, were too large by 0.17 eV on average (53% of their mean), as an offset and not a factor, though changes within a host were good to 28%."], "members": [{"member": "S_O in bixbyite In₂O₃", "note": "+1 is never the stable charge. r²SCAN's rests on an extended curve.", "HSE06": 1.09, "DD-r²SCAN": 1.18, "HISS": 1.29}, {"member": "S_O in rutile SnO₂", "note": "+1 is never the stable charge. r²SCAN's rests on an extended curve.", "DD-r²SCAN": 0.89, "HISS": 0.94, "r²SCAN": 0.71}, {"member": "S_O in β-Ga₂O₃", "note": "It lies on site 1 of O's 3 kinds (3 Ga at a mean 1.91 Å in the crystal). +1 is never the stable charge. r²SCAN's rests on an extended curve.", "DD-r²SCAN": 1.05, "r²SCAN": 0.75}, {"member": "S_O in monoclinic ZrO₂", "note": "It lies on site 2 of O's 2 kinds (3 Zr at a mean 2.09 Å in the crystal). +1 is never the stable charge. Its own record has further notes. In S_O(+1), S has left its site.", "HSE06": 1.24, "DD-r²SCAN": 1.26, "HISS": 1.35, "r²SCAN": 1.02}, {"member": "S_O in quartz-type GeO₂", "note": "Its own record has further notes.", "HSE06": 0.97}, {"member": "S_N in wurtzite AlN", "note": "HSE06's, DD-r²SCAN's, HISS's and r²SCAN's rest on an extended curve.", "HSE06": 1.32, "DD-r²SCAN": 1.39, "HISS": 1.42, "r²SCAN": 1.3}, {"member": "S_O in Hf₀.₅Zr₀.₅O₂ in hafnia's polar orthorhombic form, with Hf and Zr in alternate (001) planes", "note": "It lies on site 2 of O's 4 kinds (2 Hf and 1 Zr at a mean 2.11 Å in the crystal). +1 is never the stable charge.", "HSE06": 0.96, "HISS": 1.04, "r²SCAN": 0.84}, {"member": "S_O in monoclinic HfO₂", "note": "It lies on site 2 of O's 2 kinds (3 Hf at a mean 2.08 Å in the crystal). +1 is never the stable charge. Its own record has further notes. In S_O(+1), S has left its site.", "HSE06": 1.24, "DD-r²SCAN": 1.29, "HISS": 1.36, "r²SCAN": 1.05}, {"member": "S_N in β-Si₃N₄", "note": "It lies on site 1 of N's 2 kinds (3 Si at a mean 1.73 Å in the crystal). 0 is never the stable charge. Its own record has further notes. HSE06's, HISS's and r²SCAN's rest on an extended curve.", "HSE06": 2.31, "DD-r²SCAN": 2.38, "HISS": 2.49, "r²SCAN": 2.33}, {"member": "S_O in rock-salt MgO", "note": "Its own record has further notes. r²SCAN's rests on an extended curve.", "HSE06": 0.92, "DD-r²SCAN": 1.08, "HISS": 1.09, "r²SCAN": 0.72}, {"member": "S_O in α-quartz SiO₂", "note": "Its own record has further notes.", "DD-r²SCAN": 1.16, "HISS": 1.15, "r²SCAN": 0.95}, {"member": "S_O in α-Al₂O₃", "note": "+1 is never the stable charge.", "HSE06": 1.19, "DD-r²SCAN": 1.29, "HISS": 1.3, "r²SCAN": 1.09}]}, {"quantity": "the classical barrier to capturing an electron, in eV, where the level is in the gap and the curves give one under 2.5", "methods_and_checks": ["DFT, in supercells of 120 to 224 sites, with the screened hybrid HSE06, r²SCAN with 1/ε∞ of exact exchange (DD-r²SCAN), the middle-range hybrid HISS and plain r²SCAN. Each has its own band edges and its own curves, along the line between the two charges' minima. A small v is a vacancy. These missed their lab check: half of 16 in HSE06 were 0.12 to 2.3 eV where the measured activation energy is under 0.09, so a high one doesn't show that the real capture is slow."], "members": [{"member": "S_O in bixbyite In₂O₃", "note": "+1 is never the stable charge.", "HSE06": 0.01, "DD-r²SCAN": 0.06, "HISS": 0.05, "r²SCAN": 0.01}, {"member": "S_O in rutile SnO₂", "note": "+1 is never the stable charge."}, {"member": "S_O in β-Ga₂O₃", "note": "It lies on site 1 of O's 3 kinds (3 Ga at a mean 1.91 Å in the crystal). +1 is never the stable charge."}, {"member": "S_O in monoclinic ZrO₂", "note": "It lies on site 2 of O's 2 kinds (3 Zr at a mean 2.09 Å in the crystal). +1 is never the stable charge. Its own record has further notes. In S_O(+1), S has left its site. DD-r²SCAN's and HISS's rest on an extended curve."}, {"member": "S_O in quartz-type GeO₂", "note": "Its own record has further notes."}, {"member": "S_N in wurtzite AlN", "note": "HSE06's, DD-r²SCAN's, HISS's and r²SCAN's rest on an extended curve.", "DD-r²SCAN": 0.04, "HISS": 0.08}, {"member": "S_O in Hf₀.₅Zr₀.₅O₂ in hafnia's polar orthorhombic form, with Hf and Zr in alternate (001) planes", "note": "It lies on site 2 of O's 4 kinds (2 Hf and 1 Zr at a mean 2.11 Å in the crystal). +1 is never the stable charge. HSE06's is over 2.5."}, {"member": "S_O in monoclinic HfO₂", "note": "It lies on site 2 of O's 2 kinds (3 Hf at a mean 2.08 Å in the crystal). +1 is never the stable charge. Its own record has further notes. In S_O(+1), S has left its site."}, {"member": "S_N in β-Si₃N₄", "note": "It lies on site 1 of N's 2 kinds (3 Si at a mean 1.73 Å in the crystal). 0 is never the stable charge. Its own record has further notes. HSE06's, DD-r²SCAN's, HISS's and r²SCAN's rest on an extended curve.", "HSE06": 0.04, "DD-r²SCAN": 0.01, "HISS": 0.02, "r²SCAN": 0.07}, {"member": "S_O in rock-salt MgO", "note": "Its own record has further notes. HSE06's is over 2.5."}, {"member": "S_O in α-quartz SiO₂", "note": "Its own record has further notes. HSE06's is over 2.5."}, {"member": "S_O in α-Al₂O₃", "note": "+1 is never the stable charge. HSE06's is over 2.5."}]}, {"quantity": "the classical barrier to capturing a hole, in eV, where the level is in the gap and the curves give one under 2.5", "methods_and_checks": ["DFT, in supercells of 120 to 224 sites, with the screened hybrid HSE06, r²SCAN with 1/ε∞ of exact exchange (DD-r²SCAN), the middle-range hybrid HISS and plain r²SCAN. Each has its own band edges and its own curves, along the line between the two charges' minima. A small v is a vacancy. These missed their lab check: half of 16 in HSE06 were 0.12 to 2.3 eV where the measured activation energy is under 0.09, so a high one doesn't show that the real capture is slow."], "members": [{"member": "S_O in bixbyite In₂O₃", "note": "+1 is never the stable charge. HSE06's, DD-r²SCAN's, HISS's and r²SCAN's rest on an extended curve.", "HSE06": 0.02, "HISS": 0.06, "r²SCAN": 0.02}, {"member": "S_O in rutile SnO₂", "note": "+1 is never the stable charge. r²SCAN's rests on an extended curve.", "HSE06": 0.02, "r²SCAN": 0.04}, {"member": "S_O in β-Ga₂O₃", "note": "It lies on site 1 of O's 3 kinds (3 Ga at a mean 1.91 Å in the crystal). +1 is never the stable charge. r²SCAN's rests on an extended curve.", "HSE06": 0.01, "HISS": 0.09, "r²SCAN": 0.04}, {"member": "S_O in monoclinic ZrO₂", "note": "It lies on site 2 of O's 2 kinds (3 Zr at a mean 2.09 Å in the crystal). +1 is never the stable charge. Its own record has further notes. In S_O(+1), S has left its site. HISS's and r²SCAN's rest on an extended curve.", "r²SCAN": 0.0}, {"member": "S_O in quartz-type GeO₂", "note": "Its own record has further notes.", "r²SCAN": 0.0}, {"member": "S_N in wurtzite AlN", "note": "HSE06's is over 2.5."}, {"member": "S_O in Hf₀.₅Zr₀.₅O₂ in hafnia's polar orthorhombic form, with Hf and Zr in alternate (001) planes", "note": "It lies on site 2 of O's 4 kinds (2 Hf and 1 Zr at a mean 2.11 Å in the crystal). +1 is never the stable charge. DD-r²SCAN's and r²SCAN's rest on an extended curve.", "r²SCAN": 0.0}, {"member": "S_O in monoclinic HfO₂", "note": "It lies on site 2 of O's 2 kinds (3 Hf at a mean 2.08 Å in the crystal). +1 is never the stable charge. Its own record has further notes. In S_O(+1), S has left its site.", "r²SCAN": 0.0}, {"member": "S_N in β-Si₃N₄", "note": "It lies on site 1 of N's 2 kinds (3 Si at a mean 1.73 Å in the crystal). 0 is never the stable charge. Its own record has further notes."}, {"member": "S_O in rock-salt MgO", "note": "Its own record has further notes. HSE06's, DD-r²SCAN's, HISS's and r²SCAN's rest on an extended curve.", "HSE06": 0.02, "DD-r²SCAN": 0.06, "HISS": 0.0}, {"member": "S_O in α-quartz SiO₂", "note": "Its own record has further notes.", "HSE06": 0.08, "r²SCAN": 0.0}, {"member": "S_O in α-Al₂O₃", "note": "+1 is never the stable charge. r²SCAN's rests on an extended curve.", "r²SCAN": 0.0}]}]}